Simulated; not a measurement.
{"formula": "Al4C3", "space_group": "R-3m", "property": "point defect", "of": {"defect": "interstitial H"}, "method": {"name": "r²SCAN supercell at one k-point, searched from several starting structures in PBEsol, corrected for its size, and set against HSE06's band edges", "program": "VASP 6.6.1, with our DFT code for the band edges and the permittivity, and pydefect 0.10.1 for the correction", "known_error": "Hydrogen's levels were 0.07 eV from measured ones on average in eight semiconductors; formation energies were 0.5 eV off for Schottky and Frenkel pairs, nearly all in halides, and a like calculation of neutral oxygen vacancies was 0.8 eV off."}, "notes": ["Charges from +1 to −1 were calculated, in a supercell of 63 atoms whose images lie 9.8 Å apart. There, at one k-point, VASP relaxed 13 defect structures with PBEsol, and then, with r²SCAN, the best at each charge that the defect held. A relaxation stops, often at its first step in the second functional, once it is predicted to gain under 4 meV more in the first or 8 meV in the second, and that gain is counted. One that runs out of steps may have up to 50 meV left. The size correction (after Kumagai and Oba) uses a static permittivity of 15.3 to 17.1 by axis.", "Aligned by the mean electrostatic potential, HSE06's valence-band top lies 0.50 eV below r²SCAN's, and its conduction-band bottom 0.04 eV below r²SCAN's, whose gap is 1.70 eV with the supercell's settings. Unless it is said below, a deep level stays put while those edges move, so its depth changes by that edge's shift.", "H₂ is taken as no richer than at 1000 K and 1 bar, and all else is at 0 K.", "Only a few of its possible places were calculated, so a lower one may have been missed. Only the nearest neighbours are listed, so longer bonds may be left out.", "The remaining notes are on the crystal's structure and ground state.", "The gap in r²SCAN is typically 20 to 30% too narrow, by our tests."], "values": {"host_band_gap_eV": 2.16, "stable_charges": [1, -1], "transition_levels": [{"charges": "+1/-1", "above_valence_band_eV": 1.45, "below_conduction_band_eV": 0.71}], "formation_energy_with_fermi_level_at_valence_band_top_eV": {"+1": 0.28, "-1": 3.17}, "formation_energy_with_fermi_level_in_mid_gap_eV": 1.35, "growth_for_these_energies": {"favours_the_defect": "most", "chemical_potentials_from_elements_at_0_K_eV": {"H": -0.71}, "in_equilibrium_with": ["H₂ gas at 1000 K and 1 bar"]}}, "structure": {"cell": {"a": 3.337, "c": 24.948}, "sites": [["Al", "6c", 0, 0, 0.1301], ["Al", "6c", 0, 0, 0.2935], ["C", "3a", 0, 0, 0], ["C", "6c", 0, 0, 0.2168]], "relaxed_in": "r²SCAN", "starting_structure": "a measured one from the Crystallography Open Database"}, "ground_state": {"method": "r²SCAN", "program": "our DFT code", "energy_above_hull_meV_per_atom": 0, "magnetic_order": "none"}, "notes_on_the_results": {"notes": ["The level (+1/−1) takes more than one electron at once (negative U), and there the charge 0 lies 0.69 eV higher by a hydrogen-like estimate.", "At a charge of +1, it has 1 C at 1.12 Å. At a charge of −1, it has 3 Al at 1.78 Å."]}, "run_times": {"this_property": ["Our DFT code, r²SCAN single point (7 atoms, 121 k-points): 3 s on 4 vCPUs (AMD EPYC).", "Our DFT code, HSE06 single point with band energies (7 atoms, 121 k-points, bands at 3 k-points): 17 s on 16 vCPUs (AMD EPYC).", "Our DFT code, r²SCAN single point with band energies (7 atoms, 432 k-points, bands at 4 k-points): 2 s on 4 vCPUs (AMD EPYC).", "Our DFT code, r²SCAN DFPT Γ-point phonons, permittivity and Born charges with their ground state (7 atoms, 256 k-points, 256-point k-mesh for the field's response in a reduced basis): 94 s on 16 vCPUs (Intel Xeon).", "pydefect, finite-size charge corrections, 13 runs: 2 to 3 s each on 4 vCPUs (AMD EPYC), summing to 29 s.", "Its runs, timed or not, include those on the perfect crystal, and any on an element, but not those behind its hull of competing phases."]}}